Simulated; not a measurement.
{"formula": "NbPdCu", "space_group": "I4mm", "property": "plasma frequency and Fermi velocity", "method": {"name": "r²SCAN", "program": "The DFT code and BoltzTraP2 26.3.1", "known_error": "In our tests on 28 metals, its plasma frequencies missed the measured ones by 13% in the median and were mostly too high, most of all in the magnets Fe and FeSn, at 1.7 and 2.6 times the measured."}, "notes": ["BoltzTraP2 interpolated the bands from 918 irreducible k-points. The sums over the Fermi surface are at 300 K, without spin–orbit coupling. The plasma frequency is Drude's, unscreened. All electrons are taken to have one mean free path λ, which isn't calculated. Correlations that make electrons heavier are left out."], "values": {"plasma_frequency_eV": 5.94, "rms_fermi_velocity_1e5_m_per_s": 5.1, "resistivity_times_mean_free_path_1e-16_ohm_m2": 7.62, "lowest_plasma_frequency_eV": 5.12, "highest_plasma_frequency_eV": 6.31, "resistivity_times_mean_free_path_along_best_axis_1e-16_ohm_m2": 6.86, "resistivity_times_mean_free_path_along_worst_axis_1e-16_ohm_m2": 9.78}, "structure": {"cell": {"a": 2.78, "c": 11.415}, "sites": [["Nb", "2a", 0, 0, 0], ["Pd", "2a", 0, 0, 0.3212], ["Cu", "2a", 0, 0, 0.6678]], "relaxed_in": "r²SCAN", "starting_structure": "a calculated one from the Alexandria database"}, "ground_state": {"method": "r²SCAN", "program": "dft", "energy_above_hull_meV_per_atom": 94, "magnetic_order": "none"}, "notes_on_the_results": {"notes": ["The plasma frequency is 6.31 eV in the ab plane and 5.12 along c, with a root mean square of 5.94. On their own k-mesh, these sums have 0.76 states per eV and atom at the Fermi level.", "The resistivity times λ is 6.86 × 10⁻¹⁶ Ω m² in the ab plane and 9.78 along c, with a harmonic mean of 7.62."]}, "run_times": {"this_property": ["r²SCAN single point with band energies, 5 runs (3 atoms, 1,125 k-points): from 14 s (bands at 157 k-points) to 33 s (bands at 918 k-points) on 4 vCPUs (Intel Xeon), summing to 1.8 min.", "BoltzTraP2, band interpolation and Boltzmann transport, 3 runs (3 atoms): from 8 s (4 bands, 157 irreducible k-points) to 10 s (4 bands, 387 irreducible k-points) on 4 vCPUs (AMD EPYC), summing to 27 s.", "Together these used 8.9 vCPU-minutes."]}}